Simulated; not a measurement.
{"formula": "BaSb2Se4", "space_group": "Cc", "property": "Mössbauer parameters", "of": {"nucleus": "121Sb"}, "method": {"name": "r²SCAN+rVV10", "program": "dft", "known_error": "In our tests its isomer shifts missed 16 measured ones by 0.5 mm/s on average, and its quadrupole couplings missed 83 measured ones of various elements, three of them Sb's, by 10% in the median."}, "notes": ["The parameters are for atoms at rest. Velocities are for the γ ray of 37.13 keV. The coupling is eQVzz, for the ground level's tabulated quadrupole moment Q of −543 mb (Stone, IAEA, INDC(NDS)-0833, 2021). A site's number counts its element's sites in the structure's order.", "The isomer shift is against InSb, from the density at the nucleus by a straight line that is fitted to the measured shifts of 16 sites. In our tests that line put InSb itself at +0.47 mm/s, and not at zero. How well it ranks similar crystals hasn't been tested.", "Spin–orbit coupling is left out, which can move the gradients at and beside Sb. In our tests it moved some heavy elements' by next to nothing, and Bi's in Bi₂Se₃ by over half.", "The remaining notes are on the crystal's structure and ground state.", "The gap in r²SCAN+rVV10 is typically 20 to 30% too narrow, by our tests."], "caution": "The crystal's structure or ground state is in some doubt; see the notes after the results.", "structure": {"cell": {"a": 9.149, "b": 14.2, "c": 7.637, "beta": 122.54}, "sites": [["Ba", "4a", 0, 0.1219, 0], ["Sb", "4a", -0.0184, 0.4739, 0.1887], ["Sb", "4a", 0.3086, 0.2501, 0.8432], ["Se", "4a", 0.0803, 0.2942, 0.3114], ["Se", "4a", 0.1497, 0.0911, 0.6759], ["Se", "4a", 0.2191, 0.4863, 0.0775], ["Se", "4a", 0.4159, 0.1871, 0.2125]], "relaxed_in": "r²SCAN+rVV10", "starting_structure": "a calculated one from the Alexandria database"}, "values": {"sites": {"Sb1": {"isomer_shift_mm_per_s": -6.28, "quadrupole_coupling_mm_per_s": 4.8, "Vzz_1e21_V_per_m2": -10.9, "asymmetry": 0.09, "Vzz_axis": "at 40° to its shortest bond (to Se)"}, "Sb2": {"isomer_shift_mm_per_s": -5.34, "quadrupole_coupling_mm_per_s": 8.26, "Vzz_1e21_V_per_m2": -18.8, "asymmetry": 0.37, "Vzz_axis": "at 42° to its shortest bond (to Se)"}}, "mean_isomer_shift_mm_per_s": -5.81}, "ground_state": {"method": "r²SCAN+rVV10", "program": "dft", "energy_above_hull_meV_per_atom": 80, "magnetic_order": "none"}, "notes_on_the_results": {"notes": ["By Löwdin's projections, Sb1's valence shell holds 1.88 s and 2.45 p electrons, of which the p orbital along the axis of Vzz holds 0.88 electrons, and the two across it 0.79 each on average; Sb2's valence shell holds 1.84 s and 2.50 p electrons, of which the p orbital along the axis of Vzz holds 0.95 electrons, and the two across it 0.77 each on average. These counts move charge from anions to cations, so they compare only between sites with like neighbours, and to about 0.03 electron. In our tests an imbalance of under 0.2 electron followed the gradient poorly. In a few test crystals an s electron was worth about −19 mm/s of shift, and a p electron +1.", "The remaining notes are on the crystal's structure and ground state.", "The crystal's relaxation moved far from the starting structure.", "The crystal lies 80 meV per atom above another structure of this formula, a measured one (COD 7222959) in space group P2_1/c."]}, "run_times": {"this_property": ["r²SCAN+rVV10 single point with electric field gradients (14 atoms, 96 k-points): 45 s on 16 vCPUs (Intel Xeon).", "r²SCAN+rVV10 single point (14 atoms, 96 k-points): 54 s on 16 vCPUs (Intel Xeon).", "Together these used 26 vCPU-minutes."]}}